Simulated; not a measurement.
{"formula": "Co2Al", "space_group": "Cmmm", "property": "magnetocrystalline anisotropy and orbital moments", "method": {"name": "r²SCAN with spin–orbit coupling, in the projected form, by second variation, summed by tetrahedra", "program": "dft", "known_error": "On 20 ferromagnetic metals in our tests, given their measured structures and orders, it had the measured easy direction for 16 and the anisotropy constant within a factor of two for 10, but another order can reverse its sign. r²SCAN has no unique form for spins that can tilt. On 60 random magnets with small cells, in the DFT code but with smearing, older PAW data and coarser k-meshes, the spin–orbit part in its multicollinear form, which we trust less, differed from the projected form's by a median of 21%, and had the other sign for 6. In the projected form, second variation came within 10% of self-consistent runs for 56 of the 58 of those that had both."}, "notes": ["The anisotropy field is 2K/M, the magnetic hardness is √(K/μ₀M²), and the bound on the energy product is for a coercivity as large as that field.", "The anisotropy is for 0 K, and includes the dipolar energy. We haven't tested the orbital moments against measurements.", "An element's sites are numbered as they come in the structure.", "The remaining notes are on the crystal's structure and ground state.", "r²SCAN puts the magnetic metals Cr, Fe and Co too low in energy beside many of their compounds, so one that has been made can seem unstable, most of all where that element is among its competing phases.", "r²SCAN can give a metal moments that are too large, or that the real one lacks, and can choose the wrong order."], "values": {"anisotropy_constant_MJ_per_m3": 0.17, "anisotropy_energy_meV_per_magnetic_atom": 0.018, "easy_axis": "a", "hard_axis": "c", "direction_is_clear_of_the_k_point_error": true, "anisotropy_field_T": 0.44, "magnetic_hardness_parameter": 0.48, "bound_on_the_energy_product_kJ_per_m3": 178, "spin_magnetisation_T": 0.95, "orbital_moments_μB": {"spins along a": {"Co1": 0.045, "Co2": 0.074, "Co3": 0.043}, "spins along b": {"Co1": 0.067, "Co2": 0.07, "Co3": 0.034}}}, "structure": {"cell": {"a": 4.005, "b": 12.066, "c": 2.838}, "sites": [["Co", "2a", 0, 0, 0], ["Co", "2c", 0.5, 0, 0.5], ["Co", "4i", 0, 0.3388, 0], ["Al", "4j", 0, 0.1688, 0.5]], "relaxed_in": "r²SCAN", "starting_structure": "a calculated one from the Alexandria database"}, "ground_state": {"method": "r²SCAN", "program": "dft", "energy_above_hull_meV_per_atom": 30, "magnetic_order": "ferromagnetic"}, "notes_on_the_results": {"notes": ["Spin–orbit coupling is added to the collinear state by second variation. In r²SCAN the spin moments within atomic spheres are Co1 1.59, Co2 2.21, Co3 1.21, Al −0.06 μB.", "The easiest direction is a. Spins along b cost 0.0179 meV per magnetic atom more, and along c, the hardest, 0.0560. The barrier between the first two is K = 0.167 MJ/m³, to within about 0.017 from the k-points and how they are summed.", "In meV per magnetic atom, the energy along b less that along a is made of +0.0070 from spin–orbit coupling in second variation with smearing, +0.0014 from removing the smearing and +0.0095 from the dipolar fields between the atoms (without a sample's shape). Half the change in each element's spin–orbit energy is Co +0.0071, Al −0.0001. That splits what two elements cause together equally between them, and would add up to the first part if second order were exact.", "Orbital moments are means over a site's atoms, projected on orthogonalised (Löwdin) atomic orbitals, in second variation, and positive where parallel to the atom's spin.", "The dipolar part is summed over the spin density of the run without spin–orbit coupling. It leaves out each atom's field on itself, taking an atom to be all the points that lie nearest to it. With touching spheres as the atoms, it would be +0.0093 meV per magnetic atom, in place of +0.0095.", "In its projected form, r²SCAN sees the spin density only along the direction that is being tested, so a tilt of the spins away from that direction has no exchange field.", "The finest k-mesh has 3,888 points. The directions' energies are summed on it by tetrahedra, which have no smearing but converge more slowly with the k-mesh. The density, the spin and orbital moments and the elements' shares have a Gaussian smearing of 0.1 eV. The PAW data and the cutoff, of 561 eV, are the defaults of the DFT code."]}, "run_times": {"this_property": ["r²SCAN single point (6 atoms, 486 k-points, spin-polarised): 14 s on 4 vCPUs (Intel Xeon).", "NumPy and SciPy, dipolar sum over the spin density: 2 s on 4 vCPUs (Intel Xeon).", "r²SCAN single point with force-theorem magnetic anisotropy, continued from the converged state (6 atoms, 486 k-points, 3,888-point k-mesh for the non-self-consistent bands, spin-polarised): 2.0 min on 4 vCPUs (Intel Xeon).", "Together these used 9.2 vCPU-minutes."]}}